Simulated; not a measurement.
{"formula": "HgAl2Se4", "space_group": "I-4", "property": "spin–orbit splittings at the band edges", "method": {"name": "r²SCAN with spin–orbit coupling", "program": "dft", "known_error": "In our tests on 11 semiconductors with no atom heavier than tellurium, r²SCAN's split-off energies were typically 5% under the measured ones (in Carrier and Wei, arXiv:cond-mat/0403409), while its gaps are usually too narrow, and its spin splittings have had only one test against measurement (Sakano et al., arXiv:1205.3005)."}, "notes": ["The bands, and so the gap, were made self-consistent with spin–orbit coupling, with no atom moved.", "The remaining notes are on the crystal's structure and ground state.", "The gap in r²SCAN is typically 20 to 30% too narrow, by our tests.", "With spin–orbit coupling a gap in r²SCAN is usually too narrow, so it needn't be nearer the real one than the gap without."], "caution": "The crystal's structure or ground state is in some doubt; see the notes after the results.", "structure": {"cell": {"a": 5.811, "c": 10.819}, "sites": [["Hg", "2a", 0, 0, 0], ["Al", "2b", 0, 0, 0.5], ["Al", "2c", 0, 0.5, 0.25], ["Se", "8g", 0.2279, 0.2307, 0.6377]], "relaxed_in": "r²SCAN", "starting_structure": "a measured one from the Crystallography Open Database"}, "values": {"r²SCAN_gap_without_the_coupling_eV": 1.94, "r²SCAN_gap_with_the_coupling_eV": 1.82, "valence_top_at": "Γ", "conduction_bottom_at": "Γ", "valence_split_off_energy_eV": 0.36, "valence_spin_splitting_meV": 0, "valence_spin_splitting_coefficient_α_eV_Å": 0.09, "conduction_spin_splitting_meV": 0, "conduction_spin_splitting_coefficient_α_eV_Å": "under 0.05"}, "ground_state": {"method": "r²SCAN", "program": "dft", "energy_above_hull_meV_per_atom": 0, "magnetic_order": "none"}, "notes_on_the_results": {"notes": ["Without the coupling, the valence edge at Γ has three levels within 97 meV. With it, the second pair of levels there lies 59 meV lower than the first, and the third 395 meV lower. That fits one threefold level which the crystal field has split, with a split-off energy of 356 meV, though the levels' orbitals weren't examined.", "Without the coupling, the conduction edge isn't a threefold level that lies clear of the other bands, so it gets no split-off energy.", "Spins at the valence edge: the band's two branches lie within 1 meV of each other. Near Γ they part by 2αk, with a linear coefficient α of 0.09 eV Å across [0 0 1] and next to nothing along it. The two branches carry next to no spin.", "Spins at the conduction edge: the band's two branches lie within 1 meV of each other. Near Γ they have no splitting that is linear in k, or one with a coefficient under 0.05 eV Å.", "The remaining notes are on the crystal's structure and ground state.", "Learned potentials relaxed some other structures of this formula and put them higher, and DFT didn't calculate them, so one may still be lower."]}, "run_times": {"this_property": ["r²SCAN+SOC single point with band energies (7 atoms, 4×4×4 k-mesh, with a search for the band edges over many further k-points): 10 s on 16 vCPUs (AMD EPYC)."]}}